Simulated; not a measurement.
{"step": "TaNCl* + H* → TaN* + HCl*", "face": "ε-TaN(10-11)", "about": "Part of a network of reactions for the thermal atomic layer deposition of TaN on itself. The slab was cut from the crystal at rev-vdW-DF2's lattice (a = 5.210, c = 2.913 Å), and is 9.2 Å thick, with its lowest 58% of atoms held and N outermost. In rev-vdW-DF2 it had the lowest surface energy of 12 endings with the film's own formula, of 4 low-index faces that aren't polar, each in its smallest cell. In rev-vdW-DF2's tests of this slab with Cl, CO and an adatom, a finer k-mesh than the energies' moved an energy of adsorption by up to 0.02 eV (0.7%), a wider cell (where the site was the same) by 0.006 eV (0.3%), and more held layers by 0.03 eV (1.1%), where the percentages are of those energies' mean size. Vibrations are taken on a rigid slab, so by the reduced mass the stretch of a bond to one of its N, other than H's, can be a quarter or more too low. The film is taken to be this form of the crystal, though it may grow in another, or be amorphous.", "method": "Plane-wave PAW DFT in our DFT code. rev-vdW-DF2 made the structures and vibrations, from starts that learned potentials proposed, and r²SCAN+rVV10, optB88-vdW and RPBE are single points on those structures. optB88-vdW is close kin to rev-vdW-DF2, so their agreement shows little, and RPBE has no dispersion, so it binds large fragments too weakly. A star marks what is adsorbed. Each fragment is alone in its cell on a clean face, where a film that grows is crowded and rough. Energies are electronic, with no zero-point energy unless they say so. The slab is Ta48N48, with its lowest 56 atoms held, in a cell of 1.12 nm² by 25 Å, with a dipole correction. Its k-mesh is 2×2 shifted for structures and 3×3 shifted for energies, which are extrapolated from a Gaussian smearing of 0.2 eV. Each energy had a search for lower electronic states. rev-vdW-DF2's also tested for a magnet, and the other methods have spin only where it found one. Wavenumbers are with the slab held still, so by the reduced mass the stretch of a bond to one of its atoms is too low, by up to about half where that atom is much the lighter. Reactants and products are each at their lowest found, and apart, from runs that aren't among those timed here. Atoms count as bonded within 1.22 times the sum of their covalent radii plus 0.1 Å, and hollows of different stacking aren't told apart.", "search": "The learned potential PET-MAD began 36 scans and 80 guesses with the bonds half made, and refined the lowest. DFT tried 1 of the lowest paths, and a lower one may exist. Moves between sites and conformers are taken to be faster than the step. One calculator jumped between all these structures, which is the likely cause of any warning on its trajectory's energy.", "known_errors": ["Against 15 barriers of small molecules on Ru, Rh, Ir and NiAl, derived from measurements (three are those of functionals that match molecular beams, one of them RPBE), the mean absolute error was 0.41 eV (46% of the mean size) in rev-vdW-DF2, 0.50 (55%) in r²SCAN+rVV10, 0.35 (39%) in optB88-vdW and 0.16 (18%) in RPBE. On average rev-vdW-DF2 put the 7 from the gas 0.56 eV (77%) too low, the 5 splittings on the surface 0.29 eV (31%) too low and the 3 recombinations 0.28 eV (22%) too high. In rev-vdW-DF2, 29 differences between them of over 0.2 eV (0.87 on average) were 58% off, and 86% had the right sign. So rev-vdW-DF2 missed our pass mark (0.2 eV and 25%, with differences under 50% off and 85% right in sign). RPBE met it. Trends between faces are barely tested. No measured case had a halogen, a precursor or a large ligand, or was on Mo or a silicide.", "In all 26 whole reactions that were checked against tabulated enthalpies (of metal halides, carbonyls and RuO₄), all four methods put the way from the gaseous precursor to the film too far uphill, by a mean 1.6 to 1.9 eV a molecule (47% to 57% of the mean size). Their spread doesn't show this error, and how it's shared among the steps is unknown.", "A random 162 steps were searched again on PET-MAD alone, about three times as hard and from another seed. In rev-vdW-DF2 its top was over 0.1 eV lower (about 14% of a typical barrier) in 24, and that much higher in 11. Only 10 of the lower ones were converged saddles that lead to the products, and those were at most 0.5 eV lower.", "As a test of the program alone, VASP made r²SCAN+rVV10 single points on the same structures for 1099 steps of smaller fragments without spin. Its barriers differed from our DFT code's by a mean 0.004 eV (0.6% of their mean size), and by at most 0.03."], "outcome": "On the lowest proposed path DFT couldn't converge this step's saddle, so the barrier is only an estimate, which may be too high or too low. The top is no stationary point: DFT relaxed it with its reacting coordinates held where PET-MAD's path was highest, and with springs on any other bond within the adsorbate that was about to part. Its distances from the slab were held too, as a first relaxation slid away from that point or was otherwise unsound. ", "in_rev-vdW-DF2": {"apart": {"TaNCl*": "Ta to 2 N and 4 Ta; N to 2 Ta", "H*": "H to 2 Ta", "TaN*": "Ta to 1 N and 4 Ta; N to 2 Ta"}, "at_the_top": {"bonds_to_the_slab_Å": {"Ta1–N(s)": [1.99, 1.99], "Ta1–Ta(s)": [2.8, 2.97, 3.18, 3.25], "Cl2–Ta(s)": [2.74], "N3–Ta(s)": [1.99]}, "own_bonds_Å": {"Ta1–N3": 1.87, "Cl2–H4": 1.33}, "bader_charge_e": 0.28, "bader_charges_e": {"Ta1": 1.61, "Cl2": -0.33, "N3": -1.34, "H4": 0.34}, "work_function_eV": {"clean": 4.28, "with_it": 3.98}, "d_band_centre_of_the_bonded_atoms_when_clean_eV": 0.92, "moment_of_the_cell_μB": 0.71, "largest_move_of_a_slab_atom_Å": 0.2, "wavenumbers_cm-1": "35 67 91 132 138 174 197 329 537 579 714 2465", "structure_Å": "Ta1 0.00 0.00 0.96; Cl2 -3.54 2.55 2.09; N3 1.71 -0.74 1.17; H4 -4.76 2.15 1.73; Ta(s) -1.62 0.10 -1.32; Ta(s) 0.39 -2.59 -0.85; Ta(s) 0.34 2.69 -0.82; N(s) 0.44 0.63 -0.87; Ta(s) 2.63 0.01 -0.42; N(s) -1.10 -1.45 0.16; Ta(s) -2.78 2.68 -0.54"}}, "notes": ["HCl* has no energy, as it relaxed to Cl* + H*."], "run_times": ["a search for a fragment's poses with the learned potential PET-MAD (99 atoms): 503 s on 16 vCPUs (AMD EPYC).", "a search for a step's saddles with the learned potential PET-MAD (100 atoms): 2,313 s on 16 vCPUs (Intel Xeon).", "rev-vdW-DF2 search for a saddle and its ends in our DFT code, with the learned potential PET-MAD choosing the steps (100 atoms): 3,431 s on 16 vCPUs (Intel Xeon).", "rev-vdW-DF2 relaxation of a slab in our DFT code (96 atoms): 72 s on 16 vCPUs (AMD EPYC).", "rev-vdW-DF2 single point on a slab in our DFT code, with a search for lower electronic states, 3 runs (96 to 100 atoms): 51 to 1,028 s each on 16 vCPUs (AMD EPYC, Intel Xeon).", "r²SCAN+rVV10 single point on a slab in our DFT code, with a search for lower electronic states, 2 runs (96 to 100 atoms): 514 to 6,225 s each on 16 vCPUs (Intel Xeon).", "optB88-vdW single point on a slab in our DFT code, with a search for lower electronic states, 2 runs (96 to 100 atoms): 78 to 771 s each on 16 vCPUs (AMD EPYC).", "RPBE single point on a slab in our DFT code, with a search for lower electronic states, 2 runs (96 to 100 atoms): 153 to 699 s each on 16 vCPUs (AMD EPYC, Intel Xeon).", "rev-vdW-DF2 relaxation of a held top in our DFT code, with the learned potential PET-MAD choosing the steps (100 atoms): 281 s on 16 vCPUs (AMD EPYC).", "rev-vdW-DF2 force constants of an adsorbate by finite differences in our DFT code (100 atoms): 1,303 s on 16 vCPUs (AMD EPYC)."]}